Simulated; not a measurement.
{"property": "migration barrier, by several methods", "host": "Cu2O", "host_structure": "cuprite", "defect": "interstitial As", "charge": -1, "unpaired_electrons": 0, "definition": "The highest point of the lowest path that was found on which the guest can travel without end in at least one direction, counted from the defect's lowest form (a form is a relaxed local minimum), at a fixed charge and spin. As for diffusion in equilibrium, the path needn't pass through that form, though a guest that starts there has to get out of it first. The guest may take a host atom's site while that atom stays beside it (within 3.3 Å for the lowest form, unless the path has a lower one, and about 4.7 Å on the way, or 0.3 Å more in the larger cell). It leaves out the energy to form the defect, and any trapping at others. That path is r²SCAN's, for travel in all three dimensions, to within about 0.05 eV. A rough first look in r²SCAN tried the charges +5, +3, +1 and −1, and set aside +5, for which it had no lowest form that held its carriers. This one was taken as the lowest of the rest over part of the gap. It needn't be the stable one at a given Fermi level.", "in_every_method": "The structures are r²SCAN's, in fixed supercells on the host's r²SCAN lattice, and the other methods' values are at those. A method shares the doubts of those that it builds on. There is no zero-point, thermal or spin–orbit term, and the two functionals have no added dispersion term. The values are for supercells with no spin polarisation, and a state with opposite moments on two parts of the defect can be lower. A charged cell has a uniform background, and no correction, which would nearly cancel in a barrier.", "check_against_measurements": "The only measured barriers of interstitials in oxides were of H, Li and He in TiO₂, SnO₂ and In₂O₃. The methods agreed far better with each other than with those. The search can miss a lower form or path, which no later method would mend, and a measured barrier can include trapping or be along a harder direction.", "methods": [{"method": "r²SCAN", "program": "dft", "how": "Plane-wave PAW DFT, on the host's r²SCAN lattice, with the supercell fixed and all atoms free. Forms were relaxed from many starts and joined by climbing-image elastic bands, in r²SCAN at 420 eV, in 96 sites with one mean-value k-point. The search then went on from its low forms and hops in 192 sites with one mean-value k-point. In all it took 209 relaxations and 222 bands in r²SCAN. r²SCAN's barrier is from single points on the deciding structures, at 520 eV with 2×2×2 k-points. Those runs were made earlier, and aren't among the times below.", "known_error": "It missed 5 measured barriers in oxides by 0.42 eV on average (at worst 1.16 too low).", "doubts": ["Some of these results are doubtful; see the notes after them."], "barrier_eV": 0.75, "notes_on_the_results": {"doubts": ["The lowest form's or the saddle's largest moves, in the smaller cell and then in HSE06, add up to over 0.8 Å, so HSE06's value is less sure. That was in the earlier runs, in which HSE06 also relaxed the structures."]}}, {"method": "HSE06", "program": "dft", "how": "r²SCAN's value, plus the change from r²SCAN to HSE06 in self-consistent single points, in 96 sites at 520 eV with one mean-value k-point.", "known_error": "It missed 5 measured barriers in oxides by 0.44 eV on average (at worst 1.17 too low).", "barrier_eV": 0.84}, {"method": "RPA+ on r²SCAN's orbitals", "program": "dft", "how": "r²SCAN's value, plus the change from r²SCAN to exact exchange with random-phase correlation and a local short-range correction, evaluated once on r²SCAN's orbitals. That is for the whole cell of 96 sites at 500 eV, without the cores' correlation, at the one k-point (½, ½, 0).", "known_error": "It missed 5 measured barriers in oxides by 0.47 eV on average (at worst 1.16 too low). Another k-point moved its change by up to 0.24 eV in a test with a small gap, and by 0.03 or less in four others.", "barrier_eV": 0.81, "each_run_with_its_scf": ["78.5 minutes on 60 vCPUs, with 42 GiB", "74.0 minutes on 60 vCPUs, with 43 GiB"]}, {"method": "RPA+ on HSE06's orbitals", "program": "dft", "how": "HSE06's value, plus the change from HSE06 to exact exchange with random-phase correlation and a local short-range correction, evaluated once on HSE06's orbitals. That is for the whole cell of 96 sites at 500 eV, without the cores' correlation, at the one k-point (½, ½, 0).", "known_error": "It missed 5 measured barriers in oxides by 0.47 eV on average (at worst 1.16 too low). Other k-points moved its change by up to 0.05 eV in five hops in Si and Ge.", "barrier_eV": 0.82, "each_run_with_its_scf": ["46.9 minutes on 60 vCPUs, with 60 GiB", "94.2 minutes on 60 vCPUs, with 60 GiB"]}, {"method": "CCSD(T) embedded in RPA+", "program": "dft", "how": "The value in RPA+ on HSE06's orbitals, plus the change when coupled cluster with singles, doubles and perturbative triples replaces it for a region around the defect, in the same cell and at the same k-point. It keeps about 8 to 11 virtual natural orbitals for each occupied one, with an MP2 correction for more. The rest of the crystal stays in RPA+.", "known_error": "It missed 5 measured barriers in oxides by 0.46 eV on average (at worst 1.13 too low). A larger region or more virtual orbitals moved it by up to 0.03 eV in five simple closed-shell hops.", "why_null": "It wasn't run, since a region of whole shells, with all the nearest neighbours of the atoms that change, would have over about 48 occupied orbitals, the limit that was set for these machines' memory.", "barrier_eV": null}], "structures": {"about": "r²SCAN's places in the smaller cell, in Å, of the atoms near the change, at the minimum and then at the saddle, where like atoms are paired by nearness. The saddle needn't lie beside the minimum, so the arrows needn't show a single hop, and an atom's periodic image may be nearer to the guest than the place that is shown.", "unit_cell_ang": [[4.246, 0.0, 0.0], [0.0, 4.246, 0.0], [0.0, 0.0, 4.246]], "supercell_ang": [[8.491, 0.0, 8.491], [0.0, 8.491, 8.491], [-8.491, 0.0, 8.491]], "atoms": ["As 0.00 0.00 0.00 → 1.15 -0.58 0.23", "O -1.67 -0.51 -0.50 → -0.54 -0.49 -1.45", "Cu 1.16 -1.78 0.83 → 1.34 -2.87 0.42", "Cu 3.46 -1.84 -1.84 → 2.69 -1.63 -1.21", "Cu -0.87 -1.80 2.56 → -0.30 -1.63 1.77", "Cu 0.95 -1.55 -1.55 → -1.17 0.38 0.05", "Cu -1.53 -1.80 -1.78 → -1.21 -2.00 -2.13", "O 4.36 -0.72 -0.70 → 4.42 -0.74 -0.64", "O -1.94 -2.74 1.40 → -1.87 -2.72 1.35", "O -1.95 1.45 1.43 → -1.85 1.42 1.42", "Cu 1.16 0.82 -1.79 → 0.97 0.37 -2.09", "O 0.22 -0.72 3.62 → 0.28 -0.74 3.51", "O 2.43 -2.93 -2.94 → 2.27 -2.72 -2.79", "O 2.46 -2.95 1.53 → 2.75 -3.12 1.83", "Cu -3.21 0.46 -1.69 → -3.10 0.42 -1.83", "Cu -3.21 -1.71 0.46 → -3.02 -1.73 0.32", "Cu 1.33 -3.99 -1.89 → 1.16 -3.88 -1.87", "Cu 1.33 -1.87 -3.98 → 1.24 -1.73 -3.94", "Cu -0.84 -3.73 0.29 → -0.95 -3.88 0.24", "Cu 1.32 -3.96 2.53 → 1.45 -4.01 2.73", "Cu 3.46 -3.94 0.38 → 3.65 -4.01 0.53", "Cu 3.33 0.36 0.38 → 3.56 0.42 0.56", "Cu 1.33 0.35 2.58 → 1.48 0.42 2.65", "O -4.33 -0.65 -0.64 → -4.12 -0.67 -0.73", "Cu -2.99 2.50 0.40 → -2.91 2.47 0.35", "O 0.18 -4.86 -0.75 → 0.11 -4.99 -0.81", "Cu -0.85 0.31 -3.72 → -0.91 0.42 -4.02", "Cu -0.88 2.56 -1.79 → -0.89 2.45 -1.81", "O -1.97 1.40 -2.74 → -2.00 1.46 -2.92", "Cu 3.46 -1.81 2.55 → 3.57 -1.73 2.65", "Cu 1.33 2.56 0.35 → 1.40 2.52 0.49", "Cu -2.95 -1.77 4.59 → -2.99 -1.69 4.58", "Cu -2.91 -3.88 2.43 → -2.91 -3.67 2.49", "Cu 5.53 -3.90 -1.78 → 5.56 -3.91 -1.80", "Cu -0.86 -3.89 4.61 → -0.88 -3.91 4.64", "O 2.34 1.46 1.46 → 2.55 1.59 1.63", "Cu 5.47 0.34 -1.72 → 5.50 0.24 -1.73", "Cu 5.47 -1.73 0.35 → 5.54 -1.79 0.35", "Cu 1.29 -1.80 4.63 → 1.27 -1.79 4.63", "Cu -0.85 0.32 4.68 → -0.81 0.24 4.58", "Cu 3.51 -3.97 -3.98 → 3.41 -3.67 -3.82", "Cu -2.98 0.41 2.48 → -2.96 0.46 2.49", "Cu 3.48 0.38 -3.95 → 3.41 0.45 -3.88", "Cu 1.16 -5.93 0.37 → 1.23 -5.93 0.31", "Cu -0.86 2.45 2.45 → -0.73 2.46 2.43"]}, "run_times": ["r²SCAN single point, in the DFT code, 2 runs (97 atoms): 19 to 20 s each on 16 vCPUs (AMD EPYC).", "HSE06 single point, in the DFT code, 2 runs (97 atoms): 125 to 127 s each on 16 vCPUs (AMD EPYC).", "RPA+ single point on r²SCAN's orbitals, in the DFT code, 2 runs (97 atoms): 4,440 to 4,712 s each on 60 vCPUs (Intel Xeon).", "RPA+ single point on HSE06's orbitals, in the DFT code, 2 runs (97 atoms): 2,815 to 5,654 s each on 60 vCPUs (AMD EPYC, Intel Xeon)."]}